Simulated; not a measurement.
{"formula": "C24H34N2O2Si2", "space_group": "P-1", "property": "relaxed structure and formation energy", "method": {"name": "r²SCAN+rVV10", "program": "dft", "known_error": "On molecular and organic crystals with hydrogen in our tests, none with a Hubbard U, it put 14 formation energies 0.1 eV per atom below their measured enthalpies, and made volumes 5% too small, on average. Its competing phases and elements may have used any of our builds. Put on one zero, their energies agreed within 0.13 meV per atom in nine of ten, but about one magnetic run in fifty ended in another state."}, "notes": ["The hull is built from a list of measured and predicted phases of these elements, in the same method. Most of those were relaxed by a learned potential and then loosely by DFT, which in a few left the potential's cell as it was.", "The formation energy leaves out zero-point energy, which matters with so much hydrogen.", "The cohesive energy is relative to free atoms, and not to free molecules.", "An organic compound can lie far above the hull and still keep, since its bonds change only over high barriers.", "The groups are judged by their atoms' distances, and leave out bonds to metals.", "A label such as H1 counts that element's sites, in the structure's order.", "The formation energy is relative to N₂ molecules, H₂ molecules, diamond Si, graphite and O₂ molecules.", "Our list of phases has no other structure of this formula, so none was compared.", "In a crystal of molecules, the gap in r²SCAN+rVV10 was typically 35 to 45% narrower than by G₀W₀ in our tests."], "structure": {"cell": {"a": 6.204, "b": 9.199, "c": 10.544, "alpha": 87.51, "beta": 73.05, "gamma": 82.98}, "sites": [["N", "2i", 0.1983, 0.1046, 0.1152], ["H", "2i", 0.0519, 0.8606, 0.0611], ["H", "2i", 0.024, 0.3784, 0.5541], ["H", "2i", 0.097, 0.2847, 0.8549], ["H", "2i", 0.1345, 0.9467, 0.3424], ["H", "2i", 0.1724, 0.6081, 0.2294], ["H", "2i", 0.1783, 0.4492, -0.0063], ["H", "2i", 0.1876, 0.2227, 0.5961], ["H", "2i", 0.1864, 0.7281, 0.7035], ["H", "2i", 0.2306, 0.0405, 0.7435], ["H", "2i", 0.246, 0.3992, 0.6251], ["H", "2i", 0.2602, 0.6736, 0.535], ["H", "2i", 0.3002, 0.9702, 0.8853], ["H", "2i", 0.3033, 0.8497, 0.5744], ["H", "2i", 0.3429, 0.025, 0.3915], ["H", "2i", 0.4216, 0.8466, 0.1414], ["H", "2i", 0.4547, 0.5715, 0.1299], ["H", "2i", 0.485, 0.7782, 0.2866], ["Si", "2i", 0.4, 0.3376, 0.3884], ["C", "2i", 0.1119, 0.1836, 0.9119], ["C", "2i", 0.1703, 0.2181, 0.0351], ["C", "2i", 0.1945, 0.3345, 0.5565], ["C", "2i", 0.2024, 0.36, 0.061], ["C", "2i", 0.2629, 0.1269, 0.2224], ["C", "2i", 0.272, 0.3825, 0.1716], ["C", "2i", 0.2899, 0.0701, 0.8261], ["C", "2i", 0.2961, 0.9932, 0.305], ["C", "2i", 0.3045, 0.2646, 0.2547], ["C", "2i", 0.3102, 0.7349, 0.6062], ["C", "2i", 0.3229, 0.5271, 0.2102], ["C", "2i", 0.4767, 0.8767, 0.2253], ["O", "2i", 0.3968, 0.5084, 0.3264]], "relaxed_in": "r²SCAN+rVV10", "before_relaxation": {"source": "a measured one from the Crystallography Open Database", "space_group": "P-1", "cell": {"a": 6.225, "b": 9.369, "c": 10.794, "alpha": 87.54, "beta": 73.81, "gamma": 83.7}, "sites": [["N", "2i", 0.2068, 0.105, 0.1109], ["H", "2i", 0.0322, 0.8508, 0.0623], ["H", "2i", 0.0518, 0.3609, 0.5425], ["H", "2i", 0.1095, 0.2744, 0.8622], ["H", "2i", 0.1575, 0.9528, 0.3304], ["H", "2i", 0.1794, 0.5872, 0.2316], ["H", "2i", 0.1831, 0.4354, 0.0079], ["H", "2i", 0.1978, 0.2196, 0.5738], ["H", "2i", 0.2054, 0.7231, 0.6958], ["H", "2i", 0.2368, 0.0495, 0.7568], ["H", "2i", 0.251, 0.3745, 0.607], ["H", "2i", 0.268, 0.677, 0.548], ["H", "2i", 0.2982, 0.9837, 0.8833], ["H", "2i", 0.3052, 0.8348, 0.5837], ["H", "2i", 0.3537, 0.0198, 0.3707], ["H", "2i", 0.4249, 0.8513, 0.1443], ["H", "2i", 0.4355, 0.5627, 0.1451], ["H", "2i", 0.4828, 0.7914, 0.2735], ["Si", "2i", 0.4018, 0.332, 0.3838], ["C", "2i", 0.1181, 0.1849, 0.9137], ["C", "2i", 0.179, 0.2178, 0.0346], ["C", "2i", 0.2022, 0.3204, 0.5458], ["C", "2i", 0.2083, 0.3568, 0.0625], ["C", "2i", 0.2714, 0.1257, 0.2168], ["C", "2i", 0.275, 0.3773, 0.1717], ["C", "2i", 0.2897, 0.0727, 0.8313], ["C", "2i", 0.3035, 0.993, 0.2963], ["C", "2i", 0.3096, 0.2614, 0.2512], ["C", "2i", 0.3104, 0.7334, 0.6102], ["C", "2i", 0.3187, 0.5203, 0.2144], ["C", "2i", 0.4756, 0.8781, 0.2185], ["O", "2i", 0.392, 0.5001, 0.3282]]}}, "values": {"formation_energy_eV_per_atom": -0.189, "energy_above_hull_meV_per_atom": 180, "cohesive_energy_eV_per_atom": 4.71, "band_gap_eV": 4.1, "gap_is_direct": true, "least_direct_gap_eV": 4.1, "density_g_per_cm3": 1.28, "volume_Å3_per_atom": 8.93, "magnetic_order": "none", "covalent_groups_of_non_metals_per_formula_unit": {"C24H34N2O2Si2": 1}, "dimensions_of_bonding": 0, "is_polar": false, "nearest_neighbours_Å": {"H–C": 1.09, "N–C": 1.34, "C–C": 1.39, "C–O": 1.42, "Si–O": 1.68}, "neighbours": {"N": "2 C at 1.34 Å (119° apart)", "H1, H2, H3, H4, H5, H6, H7, H8, H9, H10, H11, H12, H13, H14, H15, H16 and H17": "1 C at 1.09 to 1.10 Å", "Si": "1 O at 1.68 Å and 3 C at 1.86 Å [SiOC₃, with angles of 94 to 116°]", "C1, C7, C8 and C12": "2 H at 1.09 to 1.10 Å (106 to 108° apart) and 2 C at 1.50 to 1.53 Å (C–C–C 112 to 113°)", "C2 and C5": "1 N at 1.34 Å and 2 C at 1.40 to 1.50 Å", "C3 and C10": "3 H at 1.09 Å and 1 Si at 1.86 Å", "C4": "1 H at 1.09 Å and 2 C at 1.39 and 1.40 Å (C–C–C 118°)", "C6": "3 C (1 at 1.39, 1 at 1.40 and 1 at 1.50 Å)", "C9": "2 C at 1.40 Å (118° apart) and 1 Si at 1.86 Å", "C11": "2 H at 1.10 Å (107° apart), 1 O at 1.42 Å and 1 C at 1.50 Å (O–C–C 110°)", "O": "1 C at 1.42 Å and 1 Si at 1.68 Å (C–O–Si 115°)"}, "lowest_mixture_of_other_formulas": [{"formula": "CH4", "space_group": "I-43m", "share_of_atoms": 0.625, "formation_energy_eV_per_atom": -0.258, "structure_is_from": "the Materials Project"}, {"formula": "C", "share_of_atoms": 0.25}, {"formula": "Si2ON2", "space_group": "Cmc2_1", "share_of_atoms": 0.052, "formation_energy_eV_per_atom": -1.873, "structure_is_from": "the Materials Project"}, {"formula": "NH3", "space_group": "P2_13", "share_of_atoms": 0.042, "formation_energy_eV_per_atom": -0.365, "structure_is_from": "the Materials Project"}, {"formula": "SiO2", "space_group": "P3_221", "share_of_atoms": 0.031, "formation_energy_eV_per_atom": -3.055, "structure_is_from": "the Materials Project"}], "energy_above_that_mixture_meV_per_atom": 180}, "measured": ["Measured at 193 K: a = 6.225 Å, b = 9.369 Å, c = 10.794 Å, α = 87.54°, β = 73.81° and γ = 83.70° (Pohl et al., Acta Crystallographica C, 1995; COD 2004015). The relaxed volume is 4.9% smaller. In the measured cell, the relaxed fractional coordinates put every atom but H within 0.18 Å of its measured place, and every H within 0.31 Å. A measured place of H is often rough, above all where it was found with X-rays, which hardly see H and put it too near the atom that it is bonded to."], "notes_on_the_results": {"notes": ["DFT reaches this structure both by itself and after a learned potential has taken the relaxation's first steps. No distortion of lower symmetry was looked for, except any that an order of spins or orbitals brings, so the crystal may be unstable against one.", "The strongest bonds, judged by their lengths, form separate H₃₄Si₂C₂₄O₂N₂ groups, and the shortest contact between those is H–H at 2.22 Å. Between atoms other than H it is N–C at 3.49 Å.", "No moments survive from a start with parallel spins.", "The band gap is direct, at the zone-boundary point k = (0, 0, 0.5). Here k is in the reciprocal axes of the conventional cell."]}, "run_times": {"relaxation_and_ground_state": ["The learned potential PET-MAD, first guess at the structure, which DFT may not use (64 atoms): 64 s on 4 vCPUs (AMD EPYC).", "r²SCAN+rVV10 single point, 2 runs (64 atoms, spin-polarised): 12 s (18 k-points) and 12 s (20 k-points) on 16 vCPUs (AMD EPYC).", "r²SCAN+rVV10 relaxation, 3 runs (64 atoms): from 24 s (72 k-points, 2 steps) to 38 s (18 k-points, 14 steps) on 16 vCPUs (AMD EPYC), summing to 93 s.", "r²SCAN+rVV10 single point with band energies, 2 runs (64 atoms, 20 k-points): 16 s (bands at 24 k-points) and 26 s (bands at 104 k-points) on 16 vCPUs (AMD EPYC).", "Together these used 47 vCPU-minutes."]}}